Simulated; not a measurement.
{"material": "amorphous Ni₆₄B₃₆", "nominal_atomic_percent": {"B": 36.0, "Ni": 64.0}, "how_its_cells_were_made": "The learned potential PET-MAD-S 1.6 cooled 6 melts of about 100 atoms (starting temperature 2300 to 2600 K) at 63 to 72 K/ps, with its pressure corrected to DFT's, to 45% of their starting temperature, and then to 300 K in a few ps. VASP, in r²SCAN at one k-point, without spin, then relaxed each glass's atoms and volume at 0 K. So fast a quench leaves more disorder than a real glass has, and the composition may really crystallise or unmix.", "cell": "Number 6 of 6. One cell's values scatter about the glass's.", "atoms_in_the_cell": {"B": 36, "Ni": 64}, "structure": {"method": "A learned potential's quench, relaxed in r²SCAN by VASP.", "cubic_cell_side_angstrom": 9.594, "positions_angstrom": {"B": [[7.58, 5.51, 1.4], [4.31, 5.24, 2.83], [2.73, 7.64, 7.72], [8.64, 7.84, 3.27], [2.26, 8.59, 1.0], [2.85, 3.2, 0.88], [9.1, 7.73, 8.86], [1.41, 3.93, 7.78], [8.04, 9.11, 0.09], [2.27, 7.21, 3.61], [6.55, 1.84, 6.98], [4.98, 7.09, 5.58], [9.39, 4.43, 8.46], [5.77, 2.91, 3.84], [5.73, 7.8, 9.44], [3.98, 3.0, 6.66], [6.74, 2.26, 0.21], [3.05, 1.25, 3.27], [6.27, 0.02, 6.56], [6.12, 3.91, 0.35], [0.46, 0.16, 5.56], [4.97, 8.53, 2.52], [0.22, 4.02, 4.1], [4.22, 0.89, 8.95], [0.91, 1.28, 8.82], [0.37, 1.31, 1.44], [2.97, 4.21, 4.01], [7.36, 6.33, 2.97], [2.91, 9.21, 6.73], [1.17, 5.91, 1.32], [3.83, 6.43, 7.0], [5.36, 4.84, 8.64], [0.44, 6.6, 5.95], [7.42, 5.07, 5.98], [8.24, 1.5, 3.66], [7.89, 2.78, 6.25]], "Ni": [[8.37, 9.38, 4.61], [8.64, 6.37, 7.36], [1.48, 5.54, 4.51], [4.34, 1.07, 6.92], [3.96, 5.15, 5.35], [8.47, 1.4, 0.04], [6.6, 1.41, 4.95], [6.75, 6.02, 9.29], [0.82, 7.65, 2.21], [4.2, 8.84, 0.62], [4.84, 1.98, 0.81], [8.09, 3.75, 0.63], [2.87, 7.53, 5.62], [9.23, 5.84, 0.13], [9.31, 2.79, 2.59], [6.91, 2.12, 2.33], [5.89, 3.57, 5.93], [5.82, 5.9, 7.0], [2.8, 2.44, 8.61], [8.48, 0.1, 2.19], [1.55, 7.26, 9.3], [3.68, 4.57, 7.71], [2.03, 4.88, 9.45], [4.26, 7.03, 3.71], [0.46, 9.25, 0.3], [9.22, 5.35, 2.57], [1.83, 2.64, 3.89], [2.41, 1.2, 1.29], [4.0, 3.17, 2.68], [0.87, 0.57, 3.27], [8.02, 7.5, 1.32], [4.87, 9.08, 5.09], [1.45, 1.15, 6.9], [5.58, 6.76, 1.69], [1.75, 5.88, 7.17], [2.53, 9.49, 8.66], [6.87, 7.83, 5.9], [7.23, 8.12, 8.2], [4.96, 0.84, 3.02], [4.14, 6.6, 9.01], [5.34, 2.87, 8.26], [0.72, 8.27, 7.11], [9.4, 4.42, 6.12], [4.28, 4.6, 0.79], [6.19, 5.74, 4.5], [6.63, 8.13, 3.49], [2.17, 3.45, 6.06], [6.38, 9.37, 1.24], [0.8, 2.95, 0.38], [2.49, 0.34, 4.98], [7.73, 3.7, 4.3], [4.08, 2.31, 4.82], [9.4, 2.63, 7.73], [6.23, 0.66, 8.6], [1.9, 4.37, 2.27], [8.24, 0.59, 6.92], [6.16, 4.43, 2.4], [0.69, 7.99, 4.57], [7.45, 4.15, 7.8], [4.76, 8.33, 7.48], [8.52, 6.28, 4.72], [9.44, 2.08, 5.17], [3.01, 8.89, 2.8], [2.99, 6.61, 1.7]]}}, "density": {"method": "The volume that VASP's r²SCAN gave after the learned potential's quench.", "known_error": "Against 31 measured amorphous metals it was 3% high on average, and its root-mean-square error in a change was 9%.", "g_per_cm3": 7.8}, "resistivity": {"method": "Calculated by the Kubo–Greenwood formula, in r²SCAN without spin, by our plane-wave PAW DFT code, at 500 eV on a shifted 3×3×3 mesh. The formula's delta function is broadened to a half-width of 0.1 eV at 1/e of its height. The conductivity is averaged over the axes. The structure is VASP's relaxed one, with no thermal motion, so the temperature enters only by the Fermi function. Spin–orbit coupling, localisation beyond the cell, and a real sample's impurities, voids and surfaces are left out.", "known_error": "It narrowly missed our bar on 93 measured amorphous metals with under 40% of Mn, Fe and Co. It was about 10% low on average, and the root-mean-square error of the logarithm was 26% (32% among films), against 53% for one constant. By a split made afterwards, the 71 that are based on transition metals give 21% against 28%, with 83% of clearly different pairs in the right order, where our bar is 85%. All ten that measure over 300 µΩ cm came out at 0.4 to 0.7 of that. Only one of the 93 held nitrogen, and none was a boride or phosphide of an early transition metal.", "at_300_k_microohm_cm": 154.0, "at_other_broadenings_microohm_cm": {"0.05 eV": 174.0, "0.2 eV": 152.0, "0.4 eV": 154.0}, "notes_on_the_results": {"cautions": ["Among the checked alloys that were calculated at 100 to 200 µΩ cm, one constant did as well as this method (22%), so a small difference from another such alloy may not be real."]}}, "density_of_states": {"method": "Our sums over the same levels, in r²SCAN without spin, by our plane-wave PAW DFT code, each broadened by exp(−x²/s²) with s = 0.15 eV, and counting both spins.", "known_error": "It wasn't checked against measurements. A measured Sommerfeld coefficient is larger than the bare one, by the electrons' coupling to vibrations and spins.", "at_the_fermi_level_per_ev_and_atom": 0.41}, "run_times": ["r²SCAN ground state and Kubo–Greenwood sums in our DFT code (100 atoms): 117 s on 16 vCPUs (AMD EPYC)."]}